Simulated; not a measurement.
{"formula": "SrRhNpO6", "space_group": "P-31c", "property": "Mössbauer parameters", "of": {"nucleus": "237Np"}, "method": {"name": "r²SCAN", "program": "dft", "known_error": "In our tests its isomer shifts missed 6 measured ones by 6 mm/s on average, of a range of 92."}, "notes": ["The parameters are for atoms at rest. They are calculated with harder PAW data than usual. Velocities are for the γ ray of 59.54 keV. The coupling is eQVzz, for the ground level's tabulated quadrupole moment Q of +3886 mb (Stone, IAEA, INDC(NDS)-0833, 2021).", "The isomer shift is against NpAl₂, from the density at the nucleus by a straight line that is fitted to the measured shifts of 6 sites. So few sites, of which only one is in a metal, make the known error itself unsure. The one of Np(VI) was missed by 16 mm/s when it was left out of the fit. We haven't compared this nucleus's calculated couplings with measured ones.", "Spin–orbit coupling is left out, which can move the gradients at and beside Np. In our tests it moved some heavy elements' by next to nothing, and Bi's in Bi₂Se₃ by over half.", "The remaining notes are on the crystal's structure and ground state.", "The ground state's two gaps alone don't show whether spin–orbit coupling has inverted the bands.", "Where empty 5f levels set the gap, that in r²SCAN can be far narrower than a hybrid functional's, and we haven't tested it against measurement.", "With spin–orbit coupling a gap in r²SCAN is usually too narrow, unless the bands are inverted, so it needn't be nearer the real one than the gap without."], "structure": {"cell": {"a": 5.224, "c": 11.218}, "sites": [["Sr", "2b", 0, 0, 0], ["Rh", "2c", "1/3", "2/3", 0.25], ["Np", "2d", "2/3", "1/3", 0.25], ["O", "12i", -0.0014, 0.3573, 0.6486]], "relaxed_in": "r²SCAN", "starting_structure": "a calculated one from the Alexandria database"}, "values": {"sites": {"Np": {"isomer_shift_mm_per_s": -76, "quadrupole_coupling_mm_per_s": null}}}, "ground_state": {"method": "r²SCAN", "program": "dft", "energy_above_hull_meV_per_atom": 116, "magnetic_order": "none"}, "notes_on_the_results": {"notes": ["At Np the calculation gives a quadrupole coupling eQVzz of +25.92 mm/s, from Vzz = +13.2 along c and η = 0, with Vzz in 10²¹ V/m².", "No quadrupole coupling is given as a value, since the f shell may be partly filled, and this calculation can't be relied on for which of its orbitals are filled."]}, "run_times": {"this_property": ["r²SCAN single point with electric field gradients (18 atoms, 196 k-points, 800 eV cutoff): 85 s on 4 vCPUs (Intel Xeon)."]}}